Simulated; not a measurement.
{"formula": "Cr2Ti5O13", "space_group": "P-1", "property": "orbital make-up of the electronic states", "method": {"name": "r²SCAN+U (U = 1 eV on Cr and 1.4 eV on Ti), with Löwdin's projections of the states", "program": "our DFT code", "known_error": "In our tests on eleven compounds of Cr to Ni, VASP's U, which acts on other orbitals than our DFT code's, gave the d states 1 to 9 points more of the valence edge, in one made the lowest empty state another band's, and moved the d states' centre up by up to 0.4 eV and the anion's p down by up to 0.6 in the five where those were compared, while another choice of orbitals often changes a share by 10 to 60% of itself."}, "notes": ["Our DFT code projects the states on free atoms' orbitals, made orthogonal by Löwdin's method, and our own script averages over energy, so counts and shares are approximate.", "A shell's centre is the mean energy of the middle 80% of its filled states, over all its element's atoms, and its marks are the means around their 10% and 90% points. Its count includes its share of the bonds, so a formally empty shell has one too.", "What a shell has below the lowest energy that is counted, as in the 2s bands of N, O and F, is left out, so its count can be short.", "Energies are from the valence-band top, and states are counted down to −12 eV. A shell may have gaps between its marks, so its centre is a mean and needn't be a level. Weight in a distant band can pull a mark far out, and the centre too.", "The U lowers the filled states of the shell that it acts on and raises the empty ones, so these figures depend on its size.", "The shares of the highest filled and the lowest empty state are means over any states that are degenerate with them. Those within 0.3 eV can differ, since a flatter band nearby can outweigh that state.", "The rest of the states lies in shells that aren't named, such as most elements' outer s, or in no orbital, as between the atoms. Most metals' empty p shells aren't projected on, so their neighbours' counts and shares take in part of that weight.", "The remaining notes are on the crystal's structure and ground state.", "In our tests on oxides, the gap in r²SCAN with a U missed measured ones by 0.5 eV on average, and was about as often too wide as too narrow.", "r²SCAN+U can choose the wrong magnetic order, or give one to a crystal that really has none."], "values": {"filled_shells": {"Cr 3d": {"electrons_per_atom": 4.1, "centre_eV": -2.52, "lower_mark_eV": -5.6, "upper_mark_eV": -0.5}, "Ti 3d": {"electrons_per_atom": 1.8, "centre_eV": -4.46, "lower_mark_eV": -5.8, "upper_mark_eV": -2.3}, "O 2p": {"electrons_per_atom": 4.9, "centre_eV": -3.69, "lower_mark_eV": -5.7, "upper_mark_eV": -1.8}}, "shares_within_0.3_eV_of_the_valence_band_top_percent": {"Cr 3d": 47, "O 2p": 43, "Ti 3d": 7, "the rest": 3}, "shares_within_0.3_eV_of_the_conduction_band_bottom_percent": {"Ti 3d": 91, "O 2p": 5, "Cr 3d": 2, "the rest": 2}, "shares_of_the_highest_filled_state_percent": {"Cr 3d": 48, "O 2p": 43, "Ti 3d": 6, "the rest": 3}, "shares_of_the_lowest_empty_state_percent": {"Ti 3d": 96, "O 2p": 2, "Cr 3d": 1, "the rest": 1}}, "structure": {"cell": {"a": 5.464, "b": 7.159, "c": 11.238, "alpha": 96.2, "beta": 90.47, "gamma": 108.61}, "sites": [["Cr", "2i", 0.1856, 0.2055, 0.5483], ["Cr", "2i", 0.1966, 0.7038, 0.5459], ["Ti", "1a", 0, 0, 0], ["Ti", "1c", 0, 0.5, 0], ["Ti", "2i", 0.2165, 0.0039, 0.2956], ["Ti", "2i", 0.2308, 0.5131, 0.306], ["Ti", "2i", 0.3833, 0.74, 0.8457], ["Ti", "2i", 0.3902, 0.2389, 0.8497], ["O", "2i", 0.0297, 0.5741, 0.8351], ["O", "2i", 0.0536, 0.4323, 0.5948], ["O", "2i", 0.1122, 0.2657, 0.9499], ["O", "2i", 0.1259, 0.2614, 0.3757], ["O", "2i", 0.1486, 0.1332, 0.7106], ["O", "2i", 0.2028, 0.9491, 0.4687], ["O", "2i", 0.2447, 0.0961, 0.141], ["O", "2i", 0.2814, 0.9739, 0.9012], ["O", "2i", 0.3213, 0.7847, 0.2462], ["O", "2i", 0.3594, 0.6661, 0.0104], ["O", "2i", 0.4252, 0.8127, 0.6865], ["O", "2i", 0.4486, 0.6495, 0.4402], ["O", "2i", 0.4989, 0.5027, 0.7953]], "relaxed_in": "r²SCAN+U (U = 1 eV on Cr and 1.4 eV on Ti)", "starting_structure": "a calculated one from the Open Quantum Materials Database"}, "ground_state": {"method": "r²SCAN+U", "program": "our DFT code", "energy_above_hull_meV_per_atom": 28, "magnetic_order": "antiferromagnetic"}, "run_times": {"this_property": ["Our DFT code, r²SCAN+U single point with density of states (80 atoms, 36 k-points, 270-point k-mesh for the density of states, spin-polarised): 16 min on 16 vCPUs (AMD EPYC)."]}}